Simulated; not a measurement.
{"material": "amorphous Co₈₂Zr₇B₆Fe₅", "nominal_atomic_percent": {"B": 6.0, "Co": 82.0, "Fe": 5.0, "Zr": 7.0}, "how_its_cells_were_made": "The learned potential PET-OMat-S 1.0 cooled 4 melts of about 100 atoms (starting temperature 2500 to 2900 K) at 68 to 81 K/ps, with its pressure corrected to DFT's, to 45% of their starting temperature, and then to 300 K in a few ps. VASP, in r²SCAN at one k-point, with collinear spin from a ferromagnetic start, then relaxed each glass's atoms and volume at 0 K. So fast a quench leaves more disorder than a real glass has, and the composition may really crystallise or unmix.", "cell": "Number 2 of 4. One cell's values scatter about the glass's.", "atoms_in_the_cell": {"B": 6, "Co": 82, "Fe": 5, "Zr": 7}, "structure": {"method": "A learned potential's quench, relaxed in r²SCAN by VASP.", "cubic_cell_side_angstrom": 10.455, "positions_angstrom": {"B": [[4.04, 1.78, 8.39], [2.85, 3.23, 3.48], [5.78, 10.38, 6.2], [9.18, 3.21, 9.5], [5.16, 9.22, 9.02], [5.14, 0.92, 1.06]], "Co": [[5.53, 5.55, 8.19], [9.72, 7.88, 10.27], [7.34, 0.93, 1.27], [4.06, 4.88, 10.23], [5.93, 4.95, 4.27], [4.73, 8.89, 3.16], [1.21, 9.55, 0.53], [9.52, 4.53, 2.62], [4.44, 4.36, 6.28], [4.79, 4.21, 2.15], [9.93, 1.32, 4.87], [3.11, 9.24, 9.14], [3.27, 0.24, 0.45], [1.76, 9.21, 4.56], [4.34, 10.4, 7.49], [9.19, 6.93, 2.42], [7.1, 9.12, 2.39], [3.6, 5.15, 3.81], [7.4, 1.99, 9.44], [2.19, 1.39, 4.34], [2.89, 6.05, 1.49], [2.37, 3.76, 1.56], [9.47, 1.78, 2.12], [3.81, 1.85, 2.32], [4.91, 7.26, 10.05], [2.79, 7.44, 3.43], [9.3, 9.51, 1.6], [0.74, 9.32, 8.62], [0.73, 2.84, 3.25], [4.68, 2.76, 4.45], [2.86, 3.42, 8.05], [8.14, 3.3, 0.82], [5.14, 6.74, 2.02], [8.95, 9.16, 8.0], [6.78, 4.34, 6.48], [7.06, 7.18, 3.63], [6.29, 6.65, 6.16], [0.05, 9.08, 6.13], [3.02, 6.35, 5.79], [6.29, 5.2, 0.12], [2.07, 10.41, 6.52], [10.13, 4.02, 5.03], [2.8, 10.07, 2.67], [1.03, 2.35, 6.45], [3.22, 5.69, 8.02], [7.2, 0.52, 7.71], [7.15, 5.21, 2.26], [1.33, 5.16, 3.23], [3.38, 1.95, 6.37], [8.41, 10.16, 5.92], [3.26, 8.3, 1.18], [8.31, 5.49, 4.55], [5.61, 2.1, 6.96], [4.28, 0.36, 4.79], [1.05, 4.9, 7.2], [10.29, 0.62, 7.38], [10.27, 7.2, 7.71], [4.42, 7.66, 7.78], [2.1, 8.02, 7.1], [4.86, 7.0, 4.44], [5.38, 3.34, 8.84], [5.78, 0.64, 3.01], [6.53, 9.16, 4.79], [3.52, 2.49, 10.32], [8.24, 0.31, 3.53], [2.13, 0.99, 8.7], [2.22, 3.95, 5.3], [0.1, 3.44, 0.67], [0.5, 5.76, 1.12], [5.29, 9.36, 0.85], [6.41, 8.79, 7.3], [7.61, 4.28, 8.9], [8.94, 5.37, 6.77], [8.74, 5.51, 0.45], [8.39, 7.67, 6.03], [5.34, 0.77, 9.55], [1.8, 4.49, 9.84], [6.81, 1.29, 5.18], [0.82, 8.02, 2.24], [7.28, 7.28, 1.01], [1.51, 1.49, 1.32], [0.58, 2.83, 8.7]], "Fe": [[0.42, 0.07, 3.0], [4.11, 8.7, 5.73], [9.24, 8.71, 4.02], [10.03, 5.14, 9.01], [5.85, 2.82, 0.69]], "Zr": [[0.45, 6.64, 5.08], [1.78, 7.07, 9.69], [7.71, 6.83, 8.65], [8.73, 2.62, 7.04], [9.83, 0.88, 10.04], [7.41, 9.48, 9.99], [7.5, 2.96, 3.51]]}}, "density": {"method": "The volume that VASP's r²SCAN gave after the learned potential's quench.", "known_error": "Against 31 measured amorphous metals it was 3% high on average, and its root-mean-square error in a change was 9%.", "g_per_cm3": 8.45}}